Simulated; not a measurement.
{"formula": "Na6PdF8", "space_group": "Fm-3m", "property": "band gap", "method": {"name": "HSE06, without phonons or spin–orbit coupling", "program": "dft", "known_error": "In our one test on a magnet of a 4d or 5d metal HSE06's gap was about 2 eV wider than the measured one, and in 44 magnetic insulators of 3d metals it missed by 0.7 eV on average."}, "notes": ["Whether the gap is direct is judged in the zone of the magnetic cell, which is twice as large as the crystal's primitive cell and folds its bands.", "Excitations within a partly filled d shell can absorb light far below this gap.", "The remaining notes are on the crystal's structure and ground state.", "r²SCAN can choose the wrong magnetic order, or give one to a crystal that really has none."], "structure": {"cell": {"a": 9.243}, "sites": [["Na", "24d", 0, 0.25, 0.25], ["Pd", "4a", 0, 0, 0], ["F", "8c", 0.25, 0.25, 0.25], ["F", "24e", 0.2347, 0, 0]], "relaxed_in": "r²SCAN", "starting_structure": "a calculated one from the Alexandria database"}, "values": {"band_gap_eV": 4.01, "gap_type": "indirect", "least_direct_gap_eV": 4.07}, "ground_state": {"method": "r²SCAN", "program": "dft", "energy_above_hull_meV_per_atom": 19, "band_gap_eV": 2.26, "magnetic_order": "antiferromagnetic"}, "run_times": {"this_property": ["HSE06 single point (30 atoms, 32 k-points, spin-polarised): 48 s on 16 vCPUs (Intel Xeon)."]}}